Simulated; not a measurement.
{"formula": "Sb4O5Br2", "space_group": "P2_1/c", "property": "band gap", "method": {"name": "HSE06, without phonons or spin–orbit coupling, but for the values that name the coupling", "program": "dft", "known_error": "In our tests on 31 oxides and halides of Zn, Cd, Ga, In, Ge, Sn or Sb, HSE06's gap was nearly always narrower than the measured one, by 0.55 eV on average."}, "notes": ["The change that spin–orbit coupling makes to the gap is from HSE06 made self-consistent with it.", "Coordinates of k are in the reciprocal axes of the conventional cell."], "structure": {"cell": {"a": 6.728, "b": 5.199, "c": 13.48, "beta": 98.48}, "sites": [["Sb", "4e", 0.171, 0.2236, 0.5551], ["Sb", "4e", 0.1942, 0.6103, 0.7993], ["O", "2a", 0, 0, 0], ["O", "4e", 0.0677, 0.0064, 0.4187], ["O", "4e", 0.067, 0.1643, 0.2093], ["Br", "4e", 0.484, 0.2089, 0.8824]], "relaxed_in": "r²SCAN", "starting_structure": "a measured one from the Crystallography Open Database"}, "values": {"band_gap_eV": 3.25, "gap_type": "indirect", "valence_top_at": "Γ", "conduction_bottom_at": "zone-boundary point k = (0.5, 0, 0)", "least_direct_gap_eV": 3.73, "least_direct_gap_at": "Γ", "band_gap_with_spin_orbit_eV": 3.12, "least_direct_gap_with_spin_orbit_eV": 3.61}, "measured": ["Measured: band gap 3.4 eV (powder, UV-vis absorption edge)."], "ground_state": {"method": "r²SCAN", "program": "dft", "energy_above_hull_meV_per_atom": 0, "band_gap_eV": 2.71, "band_gap_with_spin_orbit_eV": 2.58, "magnetic_order": "none"}, "run_times": {"this_property": ["HSE06 single point with band energies (22 atoms, 30 k-points, bands at 9 k-points): 44 s on 32 vCPUs (AMD EPYC).", "HSE06 single point (22 atoms, 8 k-points): 15 s on 16 vCPUs (AMD EPYC).", "HSE06+SOC single point (22 atoms, 8 k-points): 90 s on 16 vCPUs (AMD EPYC).", "Together these used 51 vCPU-minutes."]}}